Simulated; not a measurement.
{"formula": "Ti2AgZn", "space_group": "P4/mmm", "property": "Bader charges", "method": {"name": "r²SCAN, with Bader's analysis of the density", "program": "our DFT code", "known_error": "In our tests on over 100 crystals, our DFT code's and VASP's mean charges of an element differed by 0.01 e in the median, and by about 0.3 e at most, in perchlorates, where our DFT code's match a calculation with all the electrons."}, "notes": ["A Bader charge is not an oxidation state: in a salt it's usually smaller, and in an alloy it also counts how the atoms share the space.", "Our own script averages the atoms' charges, and gives any maximum of the density on a bond between two like atoms of a non-metal or metalloid to those atoms.", "Electrons between the atoms, as in an electride, count as an atom's unless the density has a maximum there.", "The remaining notes are on the crystal's structure and ground state.", "r²SCAN can give a metal moments that are too large, or that the real one lacks, and can choose the wrong order."], "structure": {"cell": {"a": 2.841, "c": 8.037}, "sites": [["Ti", "2g", 0, 0, 0.2631], ["Ag", "1c", 0.5, 0.5, 0], ["Zn", "1d", 0.5, 0.5, 0.5]], "relaxed_in": "r²SCAN", "starting_structure": "a calculated one from the Alexandria database"}, "values": {"mean_charges_e": {"Ti": 1.03, "Ag": -0.99, "Zn": -1.06}, "mean_basin_volumes_Å3": {"Ti": 12.5, "Ag": 21.2, "Zn": 18.8}}, "ground_state": {"method": "r²SCAN", "program": "our DFT code", "energy_above_hull_meV_per_atom": 60, "magnetic_order": "antiferromagnetic"}, "run_times": {"this_property": ["Our DFT code, r²SCAN single point with Bader charges (4 atoms, 3,240 k-points, spin-polarised): 2.0 min on 4 vCPUs (Intel Xeon)."]}}